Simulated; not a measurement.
{"formula": "SrLaAuTe3", "space_group": "Cmcm", "property": "band gap under pressure", "method": {"name": "r²SCAN+rVV10, from cells of slightly less and more volume with the shape and atoms relaxed, at 0 K", "program": "dft", "known_error": "In our tests of r²SCAN on nine mostly stiff crystals without moments, the gap's dE/d ln V was on average 1.0 eV from the measured one and its dE/dP 7 meV per GPa, though a soft crystal's error per GPa can be many times that."}, "notes": ["The slopes leave out spin–orbit coupling, which can change them.", "The remaining notes are on the crystal's structure and ground state.", "Without spin–orbit coupling, a narrow gap in r²SCAN+rVV10 of a compound of Sb, Te, Hg or Tl can be too wide as well as too narrow.", "With spin–orbit coupling a gap in r²SCAN+rVV10 is usually too narrow, so it needn't be nearer the real one than the gap without."], "caution": "Some of these results are doubtful; see the notes after them.", "values": {"gap_slope_with_pressure_meV_per_GPa": -35.4, "gap_slope_with_log_volume_eV": 1.42, "least_direct_gap_slope_with_log_volume_eV": 0.8, "hydrostatic_bulk_modulus_GPa": 40.3}, "structure": {"cell": {"a": 4.455, "b": 14.752, "c": 11.721}, "sites": [["Sr", "4c", 0, 0.2403, 0.25], ["La", "4a", 0, 0, 0], ["Au", "4c", 0, 0.5307, 0.25], ["Te", "4c", 0, 0.9113, 0.25], ["Te", "8f", 0, 0.3514, 0.5661]], "relaxed_in": "r²SCAN+rVV10", "starting_structure": "a calculated one from the Alexandria database"}, "ground_state": {"method": "r²SCAN+rVV10", "program": "dft", "energy_above_hull_meV_per_atom": 45, "band_gap_eV": 1.15, "band_gap_with_spin_orbit_eV": 0.98, "magnetic_order": "none"}, "notes_on_the_results": {"notes": ["With 2% less and more volume (steps of 0.02 in ln V), and the shape and atoms relaxed, the pressure changes by +0.84 and −0.77 GPa, which is a bulk modulus of 40.3 GPa. Each 1% of volume changes a by 0.27%, b by 0.36% and c by 0.37%.", "The r²SCAN+rVV10 gap changes by −30 meV when squeezed and by +27 meV when stretched, so dE/d ln V is 1.42 eV and dE/dP is −35.4 meV per GPa.", "The least direct gap changes by −19 meV when squeezed and by +13 meV when stretched, so its dE/d ln V is 0.80 eV and its dE/dP is −19.9 meV per GPa.", "A slope of under 1 eV in the volume is within the method's error, so even its sign is unsure."]}, "run_times": {"this_property": ["r²SCAN+rVV10 relaxation in a fixed cell, 6 runs (12 atoms, 120 k-points): from 11 s (1 step) to 25 s (5 steps) on 16 vCPUs (AMD EPYC), summing to 1.9 min.", "r²SCAN+rVV10 single point with band energies, 3 runs (12 atoms, 24 k-points, bands at 55 k-points): 12 to 14 s each on 16 vCPUs (AMD EPYC), summing to 39 s.", "Together these used 41 vCPU-minutes."]}}